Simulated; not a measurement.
{"formula": "Th2N2Te", "space_group": "I4/mmm", "property": "surface energy and band edges", "of": {"face": "(0 0 1)", "termination": "half a plane of Te, with Th at 2.15 Å beneath it as cut"}, "method": {"name": "r²SCAN on a slab, with HSE06 for the band edges that are marked so", "program": "dft", "known_error": "In our tests on ten faces, ionisation energies were on average 0.4 eV off in HSE06 and 0.8 in r²SCAN, and up to 1.1 and 1.7 too low (MgO), and seven faces' affinities 0.3 and 0.4 eV off on average, and up to 0.9 and 1.2; the surface energy is untested."}, "notes": ["The band edges are the crystal's own, and leave out the face's states in the gap.", "The cut leaves half of one plane on each side, and a face that ends in a whole plane can have very different values.", "The cut breaks 23.8 Th–Te (3.61 Å) bonds per nm², for the two new faces together.", "The slab is bare and stoichiometric. A learned potential (PET-OMat) chose its cut and starting positions, from which r²SCAN relaxed it, with its middle held. A reconstruction may have been missed.", "The remaining notes are on the crystal's structure and ground state.", "The gap in r²SCAN is typically 20 to 30% too narrow, by our tests.", "With spin–orbit coupling a gap in r²SCAN is usually too narrow, so it needn't be nearer the real one than the gap without."], "values": {"surface_energy_J_per_m2": 0.71, "ionisation_energy_eV": 5.95, "electron_affinity_eV": 3.92, "ionisation_energy_hse06_eV": 6.19, "electron_affinity_hse06_eV": 3.84, "gap_at_face_eV": 1.72, "empty_surface_states_below_conduction_bottom_eV": 0.32, "tensile_surface_stress_averaged_over_directions_N_per_m": 0.3, "outer_atoms_move_out_from_slab_middle_A": {"Te": -0.28}}, "structure": {"cell": {"a": 4.103, "c": 13.177}, "sites": [["Th", "4e", 0, 0, 0.3364], ["N", "4d", 0, 0.5, 0.25], ["Te", "2a", 0, 0, 0]], "relaxed_in": "r²SCAN", "starting_structure": "a measured one from the Crystallography Open Database", "slab": {"atoms": 30, "thickness_A": 19.8, "surface_cell": {"a": 5.8, "b": 5.8, "gamma": 90.0}}}, "ground_state": {"method": "r²SCAN", "program": "dft", "energy_above_hull_meV_per_atom": 0, "magnetic_order": "none"}, "notes_on_the_results": {"notes": ["The values leave out spin–orbit coupling, which takes the crystal's gap from 2.04 to 1.76 eV, and can move both band edges."]}, "run_times": {"this_property": ["The learned potential PET-OMat, first guess at the structure, which DFT may not use (5 atoms): 15 s on 4 vCPUs (AMD EPYC).", "The learned potential PET-OMat, screening and relaxations of candidate slabs, 3 runs (at most 128 atoms): from 26 s (1 face) to 2.1 min (12 faces) on 16 vCPUs (AMD EPYC), summing to 3.4 min.", "r²SCAN relaxation in a fixed cell, 2 runs (cell with vacuum): 22 s (20 atoms, 9 k-points, 6 steps) and 38 s (25 atoms, 8 k-points, 5 steps) on 4 vCPUs (Intel Xeon 6975P-C).", "r²SCAN single point, 4 runs: from 5 s (5 atoms, 135 k-points) to 30 s (25 atoms, 15 k-points, cell with vacuum) on 4 vCPUs, summing to 59 s.", "r²SCAN relaxation in a fixed cell, 5 runs (cell with vacuum): from 16 s (30 atoms, 9 k-points, 5 steps) to 34 s (40 atoms, 6 k-points, 6 steps) on 16 vCPUs (AMD EPYC), summing to 1.9 min.", "r²SCAN single point, 7 runs: from 8 s (5 atoms, 105 k-points) to 50 s (30 atoms, 16 k-points, cell with vacuum) on 4 vCPUs (AMD EPYC), summing to 2.8 min.", "r²SCAN single point, 3 runs (cell with vacuum): from 15 s (30 atoms, 15 k-points) to 24 s (40 atoms, 9 k-points) on 16 vCPUs (AMD EPYC), summing to 63 s.", "r²SCAN single point with band energies, 3 runs (cell with vacuum): from 37 s (30 atoms, 15 k-points, bands at 32 k-points) to 41 s (30 atoms, 16 k-points, bands at 28 k-points) on 16 vCPUs (AMD EPYC), summing to 2.0 min.", "r²SCAN single point with band energies, 2 runs (5 atoms, bands at 1 k-point): 6 s (147 k-points) and 6 s (75 k-points) on 4 vCPUs (AMD EPYC).", "HSE06 single point with band energies (5 atoms, 147 k-points, bands at 1 k-point): 13 s on 16 vCPUs (AMD EPYC).", "HSE06 single point, 3 runs (cell with vacuum): from 27 s (20 atoms, 9 k-points) to 48 s (25 atoms, 6 k-points) on 16 vCPUs (AMD EPYC), summing to 1.8 min.", "Together these used 3.1 vCPU-hours.", "These runs were for 4 cuts of its faces together."]}}